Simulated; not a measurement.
{"formula": "La2Mg4NiPt", "space_group": "Amm2", "property": "plasma frequency and Fermi velocity", "method": {"name": "r²SCAN", "program": "The DFT code and BoltzTraP2 26.3.1", "known_error": "In our tests on 28 metals, its plasma frequencies missed the measured ones by 13% in the median and were mostly too high, most of all in the magnets Fe and FeSn, at 1.7 and 2.6 times the measured."}, "notes": ["BoltzTraP2 interpolated the bands from 1328 irreducible k-points. The sums over the Fermi surface are at 300 K, without spin–orbit coupling. The plasma frequency is Drude's, unscreened. All electrons are taken to have one mean free path λ, which isn't calculated. Correlations that make electrons heavier are left out."], "values": {"plasma_frequency_eV": 3.07, "rms_fermi_velocity_1e5_m_per_s": 3.78, "resistivity_times_mean_free_path_1e-16_ohm_m2": 21.9, "lowest_plasma_frequency_eV": 2.02, "highest_plasma_frequency_eV": 4.08, "resistivity_times_mean_free_path_along_best_axis_1e-16_ohm_m2": 13.7, "resistivity_times_mean_free_path_along_worst_axis_1e-16_ohm_m2": 41.5}, "structure": {"cell": {"a": 8.291, "b": 4.296, "c": 10.303}, "sites": [["La", "2a", 0, 0, 0], ["La", "2b", 0.5, 0, 0.1167], ["Mg", "4c", 0.1914, 0, 0.7128], ["Mg", "4c", 0.3009, 0, 0.3991], ["Ni", "2a", 0, 0, 0.277], ["Pt", "2b", 0.5, 0, 0.8314]], "relaxed_in": "r²SCAN", "starting_structure": "a calculated one from the Open Quantum Materials Database"}, "ground_state": {"method": "r²SCAN", "program": "dft", "energy_above_hull_meV_per_atom": 3, "magnetic_order": "none"}, "notes_on_the_results": {"notes": ["The plasma frequency is 4.08 eV along b, 2.75 along a and 2.02 along c, with a root mean square of 3.07. On their own k-mesh, these sums have 0.58 states per eV and atom at the Fermi level.", "The resistivity times λ is 13.7 × 10⁻¹⁶ Ω m² along b, 25.2 along a and 41.5 along c, with a harmonic mean of 21.9."]}, "run_times": {"this_property": ["r²SCAN single point with band energies (8 atoms, 240 k-points, bands at 88 k-points): 31 s on 4 vCPUs (AMD EPYC).", "r²SCAN single point with band energies, 6 runs (8 atoms, 240 k-points): from 17 s (bands at 200 k-points) to 48 s (bands at 1,328 k-points) on 16 vCPUs (AMD EPYC), summing to 2.6 min.", "BoltzTraP2, band interpolation and Boltzmann transport, 4 runs (8 atoms, 6 bands): from 4 s (88 irreducible k-points) to 14 s (1,328 irreducible k-points) on 4 vCPUs (AMD EPYC), summing to 27 s.", "Together these used 45 vCPU-minutes."]}}